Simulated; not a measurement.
{"series": "Core levels after adsorption of the hydrides of C, N, O and F on bare In₀.₅Ga₀.₅As(110)", "what_changes": "the element", "about": "These values are gathered from the members' own records, and the series may have further members that aren't given here. A pair of members is compared in the methods that have both. The methods disagree on it if two put it in opposite orders, each by more than any stated margin, and it's otherwise too close to tell if one is within that margin. Signs are counted likewise. A percentage is null where the mean size is within the margin. Agreement between methods doesn't show that they're right.", "quantities": [{"quantity": "shift of the named atom's line from the free molecule's, in eV", "methods_and_checks": ["Plane-wave PAW DFT in VASP 6.6.1, as the difference of total energies with and without a core hole, corrected on a surface for the hole's periodic images. Each functional takes the same structure, which r²SCAN+rVV10 in our DFT code relaxed, mostly from a learned potential's proposal. Each element's binding energies are tied to one measured line, so the functionals' agreement on their size shows little, and it's their changes between members that test them. The runs have a frozen core, and on our test molecules r²SCAN's 2p shifts of Al, Si, P and S were on average 6 to 7% larger than all-electron PySCF's, by up to 0.6 eV, and some metals' were off by as large a share or more. A small shift whose initial- and final-state parts nearly cancel can be off by a larger one. A member with unlike atoms of an element gives the sort that its note names. Unless the quantity names an element, that atom can be of another element from one member to the next, as the one that binds comes first. Outside metals each face has its own zero, its vacuum level, so a change of binding energy between faces includes that of their potentials, and spectra wouldn't show it as it stands. Members can differ in their site and coverage, and their own records have the known errors."], "members": [{"member": "NH3", "note": "1s of N in NH3, bonded to 3 H, and to Ga of the surface; counted from free NH3's N bonded to 3 H; its sort is unchecked against measurements", "r²SCAN": -0.2, "HSE06": -0.17, "PBEsol": -0.34}, {"member": "H2O", "note": "1s of O in H2O, bonded to 2 H, and to Ga of the surface; counted from free H2O's O bonded to 2 H; its sort is unchecked against measurements", "r²SCAN": -1.4, "HSE06": -1.41, "PBEsol": -1.58}], "agreement": {"margin": 0.1, "all methods": {"on_each_member's_sign": {"agree": 2, "disagree": 0}, "on_each_pair's_order": {"agree": 1, "disagree": 0}}, "HSE06 against r²SCAN": {"on_each_member's_sign": {"agree": 2, "disagree": 0}, "on_each_pair's_order": {"agree": 1, "disagree": 0}, "mean_difference": 0.01, "mean_absolute_difference_as_percent_of_the_mean_size": 2.5, "mean_absolute_difference_in_changes_between_members_as_percent_of_their_mean_size": 3.3}, "PBEsol against r²SCAN": {"on_each_member's_sign": {"agree": 2, "disagree": 0}, "on_each_pair's_order": {"agree": 1, "disagree": 0}, "mean_difference": -0.16, "mean_absolute_difference_as_percent_of_the_mean_size": 20.0, "mean_absolute_difference_in_changes_between_members_as_percent_of_their_mean_size": 3.3}}}, {"quantity": "shift from the substrate's own line, of a surface atom that the species has changed, in eV", "methods_and_checks": ["Plane-wave PAW DFT in VASP 6.6.1, as the difference of total energies with and without a core hole, corrected on a surface for the hole's periodic images. Each functional takes the same structure, which r²SCAN+rVV10 in our DFT code relaxed, mostly from a learned potential's proposal. Each element's binding energies are tied to one measured line, so the functionals' agreement on their size shows little, and it's their changes between members that test them. The runs have a frozen core, and on our test molecules r²SCAN's 2p shifts of Al, Si, P and S were on average 6 to 7% larger than all-electron PySCF's, by up to 0.6 eV, and some metals' were off by as large a share or more. A small shift whose initial- and final-state parts nearly cancel can be off by a larger one. A member with unlike atoms of an element gives the sort that its note names. Unless the quantity names an element, that atom can be of another element from one member to the next, as the one that binds comes first. Outside metals each face has its own zero, its vacuum level, so a change of binding energy between faces includes that of their potentials, and spectra wouldn't show it as it stands. Members can differ in their site and coverage, and their own records have the known errors."], "members": [{"member": "NH3", "note": "2p3/2 of surface Ga bonded to 3 As, and to N of the species; its sort is unchecked against measurements", "r²SCAN": 0.04, "HSE06": 0.04, "PBEsol": 0.04}, {"member": "H2O", "note": "2p3/2 of surface Ga bonded to 3 As, and to O of the species; its sort is unchecked against measurements", "r²SCAN": 0.17, "HSE06": 0.18, "PBEsol": 0.16}], "agreement": {"margin": 0.1, "all methods": {"on_each_member's_sign": {"agree": 1, "disagree": 0, "too_close_to_tell": 1}, "on_each_pair's_order": {"agree": 1, "disagree": 0}}, "HSE06 against r²SCAN": {"on_each_member's_sign": {"agree": 1, "disagree": 0, "too_close_to_tell": 1}, "on_each_pair's_order": {"agree": 1, "disagree": 0}, "mean_difference": 0.005, "mean_absolute_difference_as_percent_of_the_mean_size": 4.8, "mean_absolute_difference_in_changes_between_members_as_percent_of_their_mean_size": 7.7}, "PBEsol against r²SCAN": {"on_each_member's_sign": {"agree": 1, "disagree": 0, "too_close_to_tell": 1}, "on_each_pair's_order": {"agree": 1, "disagree": 0}, "mean_difference": -0.005, "mean_absolute_difference_as_percent_of_the_mean_size": 4.8, "mean_absolute_difference_in_changes_between_members_as_percent_of_their_mean_size": 7.7}}}]}